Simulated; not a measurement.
{"formula": "Mg3FeO6", "space_group": "R-3", "property": "electric field gradients and quadrupole couplings", "method": {"name": "r²SCAN+U (U = 2.5 eV on Fe)", "program": "dft", "known_error": "In our tests on 74 crystals, none a known magnet or with a U, 83 quadrupole couplings lay typically 10% from the measured ones, but small ones can be far off, and in four salts with nearly degenerate d orbitals Fe's Mössbauer splittings were mostly 1.6 to 3 times too large."}, "notes": ["The gradients are for atoms at rest. Vzz is the tensor's principal value of largest size. A coupling is the size of eQVzz/h, for the isotope's tabulated quadrupole moment Q (Stone, IAEA, INDC(NDS)-0833, 2021). A site's number counts its element's sites in the structure's order.", "The gradients are those of the magnetic state, whose order, uneven filling of the orbitals or slight distortion can give a site a gradient or an asymmetry that the structure's symmetry forbids. Where it makes a site's atoms differ, the largest is given. An NQR line leaves out the hyperfine field of that order, which would split it.", "The remaining notes are on the crystal's structure and ground state.", "r²SCAN+U can choose the wrong magnetic order, or give one to a crystal that really has none."], "caution": "The crystal's structure or ground state is in some doubt; see the notes after the results.", "values": {"sites": {"Mg": {"Vzz_1e21_V_per_m2": -0.9, "asymmetry": 0.4, "Vzz_axis": "at 19° to its shortest bond (to O)", "isotope": "25Mg", "quadrupole_coupling_size_MHz": 4.35, "highest_NQR_line_MHz": 1.27}, "Fe1": {"Vzz_1e21_V_per_m2": -0.69, "asymmetry": 0.0}, "Fe2": {"Vzz_1e21_V_per_m2": 1.32, "asymmetry": 0.0}, "O1": {"Vzz_1e21_V_per_m2": 7.6, "asymmetry": 0.64, "isotope": "17O", "quadrupole_coupling_size_MHz": 4.7, "highest_NQR_line_MHz": 1.32}, "O2": {"Vzz_1e21_V_per_m2": 8.21, "asymmetry": 0.1, "isotope": "17O", "quadrupole_coupling_size_MHz": 5.08, "highest_NQR_line_MHz": 1.52}}}, "structure": {"cell": {"a": 8.449, "c": 9.957}, "sites": [["Mg", "18f", 0.0418, 0.2657, 0.2028], ["Fe", "3a", 0, 0, 0], ["Fe", "3b", 0, 0, 0.5], ["O", "18f", 0.0275, 0.1969, 0.4005], ["O", "18f", 0.0276, 0.1854, 0.8884]], "relaxed_in": "r²SCAN+U (U = 2.5 eV on Fe)", "starting_structure": "a calculated one from the Open Quantum Materials Database"}, "ground_state": {"method": "r²SCAN+U", "program": "dft", "energy_above_hull_meV_per_atom": 186, "magnetic_order": "ferromagnetic"}, "notes_on_the_results": {"notes": ["At Fe1, Fe2, O1 and O2, a coarser mesh of k-points may change the gradient by up to a quarter, or by 0.04 × 10²¹ V/m² where it is small.", "The remaining notes are on the crystal's structure and ground state.", "The gap depends on the magnetic order: on the k-points of the final runs in r²SCAN+U, an order with opposed spins at +5.6 meV per Fe has a gap of about 0.3 eV, where the given order has none.", "The Fe ions lie on a symmetry axis and, by a rough count from the net moment, may have their d level partly filled. Uniform strains that split it led to no clearly lower state, but no run started from a Jahn–Teller distortion that alternates from ion to ion. So r²SCAN+U could have missed a gap that needs such a distortion, or an order of the orbitals or charges.", "The electrons with a U may settle in several states, and this is the lowest that a search found in this cell.", "The crystal comes out as a metal with its U, which suits insulators: a U favours moments, and an order of charges or orbitals that would open a gap can be missed."]}, "run_times": {"this_property": ["r²SCAN+U single point with electric field gradients, 2 runs (20 atoms, spin-polarised): 39 s (432 k-points) and 87 s (1,024 k-points) on 16 vCPUs (AMD EPYC)."]}}